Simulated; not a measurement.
{"film": "amorphous In–Ge oxide (In:Ge = 5:1)", "defect": "an oxygen vacancy", "series": "Oxygen vacancies in amorphous In–Ge oxide (In:Ge = 5:1), from site to site", "method": "Plane-wave PAW DFT in our DFT code, at the one k-point (¼, ¼, ¼) and at the film's own fixed lattice. r²SCAN found the structures, with the middle of a smooth cutoff at 330 eV in the searches and then at 540 eV. HSE06, DD-PBE0 and HISS are single points at those structures, at 510 eV. DD-PBE0 has 1/ε∞ = 0.26 of exact exchange, by the film's calculated ε∞, and HISS is a double range-separated hybrid. An even number of electrons was relaxed without spin, and then tested for a lower magnetic state in r²SCAN, but in the hybrids only at saddles with a narrow gap. \"HSE06, relaxed\" is no single point, but has each structure converged again in HSE06. At each charge DFT relaxed starting structures about the site, and for a full shell that stayed there a learned potential proposed more. The lowest form at the site was taken, which needn't be the lowest in the cell. Where hops were searched, it then settled, step by step, into any lower minimum that it reaches with its electrons kept, either over less than 0.2 eV or, if that minimum is no hop away, by a way no higher than its lowest hop. Values are for the settled form unless they say otherwise. A vacancy lies at that O site of the perfect film which is left over when all O are matched to those by the least movement, so it can move while trapped electrons stay on some of the same metals. An ionised one often settles at another site, and its main level then includes that move. Annealing, which wasn't done, would let an ionised one find lower sites and the glass close up further about it, and so raise its levels. Where no other start held two electrons, some moved metals or an O by 1 to 3 Å to make room for them, and how fast such a form arises is unknown. A formation energy has the Fermi level at the conduction edge, counts O from ½O₂ and H from ½H₂ at rest, and has Kumagai and Oba's correction for a charge's images. A level (q/q′) is the Fermi level at which those charges tie. Levels are counted from the same method's conduction edge in the perfect cell, with its atoms at rest, so a negative one is in the gap and a positive one in the band. That edge is at Γ, from a 2×2×2 mesh. Electrons that spread over more than a quarter of the atoms are the band's, and give no value. Atoms' shares and charges, lengths and harmonic wavenumbers are r²SCAN's. A free energy adds the ideal gas and three modes for each atom that comes or goes, and no other change in the film's vibrations or edges. To see whether the glass itself had relaxed, each full shell's form was undone, with any missing O put back in the best of up to 25 holes. A form one hop away wasn't, and may include such a gain. It's the end of one of the lowest few hops, and others may end lower. A metal counts as bonded to O and to H within 2.65 and 2.45 Å for In and 2.35 and 2.1 Å for Ge. A bond to O is broken or made if it passes that by 0.15 Å on both sides. Coordinates are in Å from the O, the vacant site, the H or the middle of two H.", "film's_making": "The film is modelled by 6 cubic and periodic cells of 155 atoms, with no surface and no hydrogen of their own. They're fully oxidised (In at +3, Ge at +4), so no cation dopes them, and they have no carriers. A learned potential cooled each from a melt, at 30 K/ps from 1,900 to 700 K, at no pressure. Its cations began mixed at random, and cells so small can't show whether they would separate. 1 more of this film's cells was dropped for beginning to crystallise. r²SCAN relaxed the cells to zero pressure, though a cube keeps a shear stress, mostly of 1 to 2 GPa, and aged them: it put a vacancy (neutral, and +2) or a proton at each O, or a hydride beside each metal atom, relaxed, undid that and relaxed again, and kept forms that were over 0.04 eV lower with no O–O or metal–metal bond. A wider search can still find lower ones. A sputtered or ALD film isn't made so, and its structure may differ.", "known_errors": "A random sample of defects was repeated, across some tens of amorphous oxides of In or Sn with various other cations. At the same structures, 34 r²SCAN levels differed in VASP by 0.03 eV, and 70 formation energies by 0.05 (root mean squares; 2 and 4% of the gap). From each method's conduction edge, 136 levels lay on average 0.53 eV higher in r²SCAN than in the RPA with G₀W₀'s edge, and 0.38 higher in HSE06 (20 and 14% of G₀W₀'s gap). DD-PBE0's and HISS's differed from the RPA's by 2 and 4% of it (root mean squares), though their gaps are 19 and 23% wider. None of those was a one-electron level, or that of a hydroxyl's own search. The following tests are of the same methods in amorphous In–Ga–Zn oxides, and not in this film. At 34 sites r²SCAN's search was repeated with twice the effort and another seed. Of their 60 forms, 49 kept their energy within 0.05 eV. Seven came out lower, by up to 0.4 eV (about 30% of r²SCAN's gap), and four higher, by up to 0.75. Forms in five compositions were relaxed again in cells eight times as large, in r²SCAN at the lower cutoff and with no new search. Some bare vacancies then gave their electrons to the band, and fell by 0.4 to 1.5 eV (30% of r²SCAN's gap or more), so the small cell can hold forms that a film wouldn't. They were all three neutral ones whose filled level lay within 0.3 eV of the conduction edge, three of 13 from there to 0.7, and seven of nine at +1 within 0.6, but none of 13 deeper forms. With electrons kept at the defect, 39 levels moved by 0.05 eV (root mean square; 4% of that gap), and 81 formation energies by 0.06, but 20 others, in which more than five atoms move over 0.5 Å, by 0.18 (15%). Where the ionised vacancy barely stays at its site, how far it settles depends on the search. ", "lab_check": "Nothing that this method gives for defects in this film has been checked against measurements. Against six measured amorphous oxides with Sn or Mg, HSE06's gaps were on average 31% too narrow, and HISS's and DD-PBE0's 12 and 15% off (root mean squares). What follows is of the same method in oxides of In, Ga and Zn alone. We found no measured thermodynamic level or formation energy of this defect in an amorphous film, so those and their trends with composition are unchecked. In crystalline ZnO, each method makes the vacancy deep, with no stable +1 charge, as is observed. Its filled level's depth there was 32% (1.0 eV) less than its absorption peak's energy in HSE06, which misses our bar of 0.8 eV, and 9 to 11% less in DD-PBE0 and HISS. With no bar set, 53 neutral vacancies' filled levels in amorphous InGaZnO₄ were compared with the mean optical depths of states in two sorts of transistor, which were put down to vacancies only by comparison with DFT. On average HSE06's were 17 and 31% too shallow, DD-PBE0's 36 and 13% too deep, and HISS's within 15%. HSE06's gap of amorphous InGaZnO₄ is 21% under measured ones, and DD-PBE0's and HISS's are 8 to 9% over.", "cell": {"atoms": "In50 Ge10 O95", "side_Å": 12.7, "film's_density_g/cm³": 6.45}, "site": "cell 6, site 130 (In2Ge), an O that was chosen at random, apart from its cell's others, but its defect then led to a lower form of the cell, in which it needn't be a typical one", "that_O_in_the_perfect_film": {"its_metals_(and_how_many_O_each_has)": "Ge at 1.80 Å (5 O), In at 2.02 Å (5 O), In at 2.10 Å (5 O)", "Bader_charge_e": -1.3, "electron's_potential_energy_over_the_mean_at_O_eV": 0.41, "atoms_within_3.5_Å_xyz": "O 0.00 0.00 0.00; Ge -1.30 -1.24 -0.08; In 0.50 1.68 -1.01; In 1.50 -1.06 1.03; O -0.35 -2.05 1.30; O -2.56 0.22 -0.27; O -0.82 -1.86 -1.71; O 2.24 -1.49 -0.86; O -0.14 2.77 0.65; O 2.24 0.86 1.57; O 0.70 0.78 -2.88; In 1.15 -1.48 -2.69; O -1.43 2.61 -1.77"}, "cell's_gap_eV": {"r²SCAN": 1.33, "HSE06": 2.3, "DD-PBE0": 3.08, "HISS": 3.23, "HSE06, relaxed": 2.36}, "calculated_static_permittivity_in_the_correction": 15.0, "charges": [{"charge": "+2", "starting_structures": "29", "film's_change": {"furthest_move": "In by 1.32 Å", "move_over_0.5_Å": "5 In and 10 O", "bonds_broken": "6 In–O", "bonds_made": "5 In–O"}, "atoms_within_3.5_Å_xyz": "In 1.06 0.17 1.11; O -0.51 -1.15 1.36; Ge -1.46 -1.24 -0.13; O 1.85 -0.76 -0.61; O 0.17 2.09 0.44; O -2.31 0.33 -0.25; O -0.77 -1.69 -1.67; In 0.89 2.24 -1.59; O 0.65 0.77 -3.01; In 1.14 -1.31 -2.68; O 2.36 1.61 1.94", "formation_energy_eV": {"r²SCAN": 1.66, "HSE06": 1.79, "DD-PBE0": 2.48, "HISS": 2.73, "HSE06, relaxed": 1.9}, "of_which_the_images'_correction_in_r²SCAN_eV": 0.39}, {"charge": "+1", "starting_structures": "6, of which 6 gave electrons to the conduction band", "no_form": "r²SCAN found none here, and the hybrids weren't tried."}, {"charge": "0", "starting_structures": "29, of which 17 gave electrons to the conduction band", "trapped_electrons": {"of_the_highest_filled_level": "In with 4 O has 16% (and gains 0.45 e), Ge with 4 O has 14% (and gains 0.56 e)", "closest_of_those_metals": "In–Ge at 2.81 Å, against 3.55 in the perfect film"}, "film's_change": {"furthest_move": "In by 0.76 Å", "move_over_0.5_Å": "3 In and 1 O", "bonds_broken": "3 In–O", "bonds_made": "2 In–O"}, "atoms_within_3.5_Å_xyz": "In 0.72 1.10 -0.57; Ge -1.10 -0.99 -0.13; O -0.10 -1.71 1.26; O -2.38 0.42 -0.23; O -0.73 -1.79 -1.71; O 2.21 -1.12 -0.91; O -0.09 2.60 0.67; In 1.96 -1.48 1.11; O 2.26 0.63 1.43; O 0.73 0.76 -2.80; O -2.47 -2.04 0.54; In 1.15 -1.44 -2.77", "trapped_electrons'_Kohn–Sham_level_eV": {"r²SCAN": -0.05, "HSE06": -0.43, "DD-PBE0": -1.11, "HISS": -0.78, "HSE06, relaxed": -0.75}, "formation_energy_eV": {"r²SCAN": 2.89, "HSE06": 2.78, "DD-PBE0": 2.84, "HISS": 3.36, "HSE06, relaxed": 2.77}}], "level_(+2/0)_from_the_conduction_edge_eV": {"r²SCAN": 0.62, "HSE06": 0.5, "DD-PBE0": 0.18, "HISS": 0.32, "HSE06, relaxed": 0.44}, "stable_charge_at_the_conduction_edge,_before_any_hop": {"r²SCAN": "+2", "HSE06": "+2", "DD-PBE0": "+2", "HISS": "+2", "HSE06, relaxed": "+2"}, "those_methods_agree_on_it": true, "repeats": [{"method": "Exact exchange with RPA correlation in our DFT code, on r²SCAN's orbitals, with a screening cutoff of 200 eV and at the same k-point and structures. The program warns of so coarse a mesh, but in one InGaZnO₄ cell a 2×2×2 one moved a level and two barriers by under 0.01 eV (about 1% of a barrier). The gap and the edge are G₀W₀'s, on r²SCAN, with a 2×2×2 mesh and a screening cutoff of 100 eV, and the images' correction is r²SCAN's.", "cell's_gap_eV": 2.56, "level_(+2/0)_from_the_conduction_edge_eV": 0.22}], "notes": ["Adding this defect and undoing it lowered the cell by 0.39 eV in r²SCAN, so the search began again from the lower cell, in which the chosen O may have moved, and all values are counted from that.", "At charge +2, the film doesn't go back once the defect is undone, but in r²SCAN stays 0.11 eV over where it began.", "At charge 0, in r²SCAN, the highest filled level lies over the conduction edge or within 0.3 eV of it, so in a larger cell the band may take its electrons.", "At charge 0, r²SCAN's search found a way under 0.2 eV high on which it gives electrons to the conduction band."], "note_on_the_runs": "A run of rough relaxations has up to four, with the time of all and the steps of the longest.", "run_times": ["rough r²SCAN relaxations of a search, in our DFT code, 75 runs (154 to 155 atoms): 73 to 1,900 s each on 4 vCPUs (AMD EPYC, AMD EPYC 9755, Intel Xeon).", "relaxations with a learned potential, and not DFT, 3 runs (154 atoms): 7 to 9 s each on one shared H100.", "r²SCAN relaxation and single point, in our DFT code, 6 runs (154 to 155 atoms): 142 to 234 s each on 8 vCPUs (AMD EPYC, AMD EPYC 9755, Intel Xeon).", "single points in HSE06, DD-PBE0, HISS, with the search for lower states, in our DFT code, 3 runs (154 to 155 atoms): 36 to 43 s each on one H100.", "HSE06 relaxation and single point, in our DFT code, 3 runs (154 to 155 atoms): 20 to 39 s each on one H100.", "the molecule O₂ in each method, in our DFT code (2 atoms): 46 s on one H200.", "r²SCAN force constants by finite differences, in our DFT code (155 atoms): 274 s on 8 vCPUs (AMD EPYC 9755).", "single point with r²SCAN, then GW, in our DFT code (155 atoms): 52 s on one H100.", "single point with r²SCAN, then the RPA, in our DFT code, 2 runs (154 atoms): 81 to 86 s each on one H100.", "single points in r²SCAN, HSE06, DD-PBE0, HISS, with the search for lower states, in our DFT code (155 atoms): 115 s on one H100.", "single points in HSE06, with the search for lower states, in our DFT code (155 atoms): 48 s on one H100."]}